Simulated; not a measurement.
{"material": "amorphous Si₃₃Te₄₉Se₁₈", "nominal_atomic_percent": {"Se": 18.0, "Si": 33.0, "Te": 49.0}, "how_its_cells_were_made": "A learned potential (a NEP) cooled 6 melts of about 100 atoms (starting temperature 1200 K) at 0.7 K/ps, under 0.3 GPa, and another, PET-MAD, annealed them. VASP, in r²SCAN+rVV10 without spin, then relaxed each glass's atoms and volume at 0 K. The melts were cooled under a load, which was chosen to bring six trial glasses near their measured densities. So fast a quench leaves more disorder than a real glass has, and the composition may really crystallise or unmix.", "cell": "Number 3 of 6. One cell's values scatter about the glass's.", "atoms_in_the_cell": {"Se": 18, "Si": 33, "Te": 49}, "structure": {"method": "A learned potential's quench, last relaxed in r²SCAN+rVV10 by our DFT code.", "cubic_cell_side_angstrom": 14.984, "positions_angstrom": {"Se": [[4.41, 8.69, 11.79], [12.71, 14.76, 12.7], [8.92, 1.4, 5.85], [2.37, 10.27, 13.98], [13.13, 12.53, 6.65], [3.96, 3.1, 13.8], [2.0, 0.01, 6.98], [3.83, 6.79, 14.89], [10.13, 11.93, 8.74], [7.26, 14.66, 8.7], [6.73, 1.45, 14.02], [4.03, 8.7, 4.57], [8.35, 4.11, 12.23], [7.59, 4.8, 1.69], [14.75, 0.81, 9.6], [1.19, 1.0, 3.35], [1.06, 1.51, 12.78], [7.36, 7.13, 13.71]], "Si": [[11.38, 10.04, 9.21], [8.21, 5.99, 3.55], [7.14, 2.61, 10.98], [5.71, 14.59, 14.98], [14.51, 8.03, 9.13], [7.05, 5.94, 11.8], [3.83, 9.7, 6.68], [10.62, 0.41, 7.13], [11.96, 9.33, 1.38], [4.86, 2.79, 11.67], [12.5, 6.87, 9.21], [1.57, 0.27, 10.97], [10.9, 13.02, 6.84], [5.86, 10.78, 7.13], [1.87, 2.89, 4.46], [2.64, 2.18, 6.55], [2.73, 13.09, 1.5], [5.71, 3.55, 4.28], [13.67, 14.2, 5.18], [5.72, 8.69, 9.86], [11.43, 11.76, 3.29], [8.48, 0.68, 10.4], [3.86, 11.72, 14.85], [5.33, 8.17, 13.82], [6.22, 9.31, 4.24], [3.2, 5.24, 13.3], [1.05, 14.33, 4.96], [0.88, 11.86, 13.26], [0.19, 5.15, 7.13], [14.04, 1.37, 11.68], [12.3, 1.66, 13.94], [8.56, 0.05, 14.1], [7.24, 1.54, 7.38]], "Te": [[4.56, 5.34, 11.06], [13.81, 1.86, 0.98], [5.11, 1.54, 5.78], [6.06, 11.72, 3.4], [4.09, 0.26, 1.76], [2.21, 3.98, 8.25], [1.81, 10.97, 7.16], [0.72, 5.48, 12.89], [7.42, 2.5, 2.77], [4.19, 7.67, 8.17], [4.56, 13.41, 13.1], [0.45, 7.64, 6.8], [7.09, 3.69, 8.65], [10.69, 1.47, 9.43], [6.57, 5.59, 5.45], [6.09, 11.16, 9.59], [10.61, 7.43, 0.46], [9.54, 12.52, 4.78], [3.91, 0.97, 10.17], [7.78, 7.19, 9.79], [10.51, 5.58, 4.51], [12.65, 1.42, 5.99], [11.65, 7.0, 11.62], [7.79, 13.51, 0.96], [10.2, 1.57, 0.28], [14.88, 4.42, 4.73], [1.67, 12.69, 10.96], [13.03, 13.65, 2.82], [13.89, 10.33, 12.97], [5.91, 12.95, 5.89], [0.67, 13.58, 0.08], [8.86, 13.74, 11.98], [1.38, 7.14, 10.55], [7.67, 9.25, 6.29], [5.9, 10.22, 0.24], [10.62, 11.41, 0.92], [13.87, 10.48, 9.41], [13.06, 4.52, 8.47], [12.61, 3.41, 12.15], [0.58, 3.98, 0.71], [12.27, 9.46, 3.89], [2.11, 12.26, 3.91], [12.9, 5.81, 0.85], [11.67, 3.99, 2.59], [14.33, 9.45, 0.6], [7.8, 8.29, 2.55], [3.58, 4.1, 3.04], [11.01, 8.12, 7.6], [10.41, 9.49, 11.47]]}}, "density": {"method": "The volume that VASP's r²SCAN+rVV10 gave after the learned potential's quench.", "known_error": "It was about 4% under the measured density in 32 chalcogenide glasses and films.", "g_per_cm3": 4.25}, "thermal_conductivity": {"method": "Calculated by the harmonic theory of Allen and Feldman, in r²SCAN+rVV10 without spin, by our plane-wave PAW DFT code. That relaxed the cell's atoms again at its volume, to 0.003 eV/Å, and found its force constants by perturbation theory, at 300 eV and Γ. They were interpolated to 4×4×4 wavevectors, with the long-ranged forces of the Born charges. A mode's diffusivity sums its couplings to the others by the heat flux, and we gave that sum's delta function a Gaussian's standard deviation of 0.37 meV, which is four spacings of the lower half of the modes. The modes have Bose–Einstein statistics, and the structure is frozen at every temperature. Anharmonicity, the long free paths of sound waves, any electrons' heat and a film's interfaces are left out.", "known_error": "It usually reads low, and it failed its check on changes. For about 35 chalcogenide glasses and films at room temperature, it gave a median of about 0.75 of the measured value, and 0.6 to 1.15 for eight in ten. Most bulk selenides read about 0.7, as did Ge₂Sb₂Te₅, the best-measured film, while one laboratory's films and two Te-rich glasses mostly read high. It followed the changes among bulk Ge–Ga–Se glasses, but among like tellurides it did worse than assuming none. Other temperatures are unchecked, and many such glasses soften or crystallise below 600 K.", "at_300_k_w_per_m_k": 0.126, "along_x_y_and_z_at_300_k_w_per_m_k": [0.143, 0.126, 0.108], "by_temperature_w_per_m_k": {"100 K": 0.11, "150 K": 0.118, "200 K": 0.122, "250 K": 0.124, "300 K": 0.126, "400 K": 0.127, "500 K": 0.128, "600 K": 0.128}}, "dielectric_response": {"method": "Perturbation theory in r²SCAN+rVV10 by our DFT code, on one shifted k-point, with the ions' part from the harmonic modes at Γ. One soft mode can dominate that part in a cell.", "known_error": "These weren't checked against measurements, and defect levels in a quenched cell's gap can inflate them. In 99 chalcogenide cells the electronic constant was a median 6% above that of a method in VASP, and the static one 9%.", "electronic_dielectric_constant": 8.42, "static_dielectric_constant": 11.4, "mean_born_charges_e": {"Se": -1.38, "Si": 1.96, "Te": -0.82}}, "run_times": ["r²SCAN+rVV10 relaxation, perturbation theory with a field and Allen–Feldman sums in our DFT code (100 atoms): 978 s on 16 vCPUs (AMD EPYC)."]}